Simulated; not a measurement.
{"what": "the Al 2p XPS line, atom by atom", "series": ["the Al 2p line in this stack, by the atom's bonds and depth, with typical atoms of the commonest and the most unlike bondings"], "stack": "amorphous Al₂O₃ on bixbyite In₂O₃(001)", "model": "The clean cell has 230 atoms and is 10.2 × 10.2 Å in the plane. It repeats 15 Å of bixbyite In₂O₃ and 12 Å of amorphous Al₂O₃, with no vacuum. The periodic stack has 15 Å of bixbyite In₂O₃(001), at its own lattice, and 12 Å of amorphous Al₂O₃, with two abrupt interfaces and no hydrogen. The glass was melted and quenched between the crystal's faces, with springs to keep the crystal whole, on the learned potential NEP89, and then annealed on the learned potential PET-MAD, while a restraint kept the layers from polarising along the normal. This one was chosen from 8 that r²SCAN relaxed, by their energies, gaps, built-in fields and odd coordinations. r²SCAN aged it by keeping whichever of 140 local disturbances lowered it, and relaxed its atoms and its period. It is one model of many possible local structures. The disorder of so small a cell leaves a built-in field of about 0.5 V/nm in the film, in HSE06, which shifts its levels with depth.", "method": "XPS binding energies by ΔSCF in VASP 6.6.1, with plane waves to 420 eV and PAW potentials, in the screened hybrid HSE06, the meta-GGA r²SCAN and the GGA PBEsol, each self-consistent. A binding energy is the total energy with one core electron taken from one atom, less the ground state's, with the atoms held. The valence electrons relax about the hole. The hole is spherical and has no spin, and the other core electrons are frozen, so there are no multiplets, spin–orbit splittings, satellites or widths. The structures were relaxed beforehand in our DFT code's HSE06. The runs have the one k-point (¼, ¼, ¼). The electron leaves the cell, and the hole's periodic images are removed by this study's own solution of Komsa and Pasquarello's model, with the layers' calculated optical permittivities. That leaves a lone hole at its nearest interface, with the thick layer on each side going on for ever, and with any layer of under 8.5 Å between them as it is. No layer has free carriers. The PAW files are Al_GW, In_d and O. VASP's warning from BRMIX comes once, as a charged cell's run starts from neutral atoms' densities, and is harmless there. Where mixing didn't settle, a run went on by direct minimisation, and any error from FEXCP is that first try's.", "known_errors": "Against measurements, this study's HSE06 values (r²SCAN's at metals) were off on average by 0.32 eV (28.4%) in 55 shifts of atoms at interfaces or defects (with the right sign in 50 of the 51 of 0.3 eV or more), 0.33 eV (12.1%) in 16 shifts between layers (with the right sign in 16 of the 16 of 0.3 eV or more) and 0.42 eV (42% of a typical shift of 1 eV) in 38 lines counted from another element's or from a metal's Fermi level. Our marks are 25% with nine right signs in ten for each of the first two groups, and 0.5 eV for the third. By those, the first misses. Without GeO₂'s values, whose miss led us to change Ge's PAW file, the first group was 0.29 eV (26.6%) off, and the first misses. 49 more measured values have no calculated one. A measured peak's assignment to a bonding is itself often inferred, and some were measured on another shell, as Ga's and Ge's 3d. As a test of the frozen core, HSE06's shifts between gas molecules were set against all-electron ΔSCF in PySCF: Al 2p was, on average over 2 shifts, 0.15 eV (12%) off. In r²SCAN, a cell of twice the area moved six shifts in three clean stacks by up to 0.04 eV (4% of a shift of 1 eV), and a 4 × 4 mesh of k-points by up to 0.01. A shift between two layers includes this model's interface dipole. Its error can only be judged from the band offsets, which have the functional's own error too.", "conventions": "A shift is positive where the binding energy is higher, and counts from a layer's mean line in the clean stack: Al 2p from that of the amorphous Al₂O₃. A mean line is that of the layer's regular inner atoms, with their mean initial state and the mean screening of up to three of them. A shift's initial-state part is that of the core's Kohn–Sham level in the ground state, and its final-state part is the rest, which comes from how the hole is screened. Each binding energy is calculated as a difference from the same line in a gas, and put on an absolute scale by the measured Al 2p at 79.33 eV in Al(C₅H₇O₂)₃ (as given in Schaaf, Lawrence Berkeley Laboratory preprint LBL-4176, 1975, on an old scale that is probably about 0.2 eV low). A shift uses no measured value. The valence edge of bixbyite In₂O₃ is its bulk's, at the layer's middle in the clean stack, in each functional's own bands, and a crystal's includes spin–orbit coupling. Its distance from this cell's last filled level is our DFT code's, with r²SCAN's for PBEsol. A measurement from the Fermi level is higher by that level's height over the edge. An IAO charge is an atom's charge in our DFT code's intrinsic atomic orbitals, in HSE06, without the hole. Atoms keep their numbers in the clean stack. A depth counts from the plane that divides two layers, which an interface's own atoms can lie on either side of. Interface 1 is bixbyite In₂O₃(001) under amorphous Al₂O₃. Interface 2 is bixbyite In₂O₃(001) over amorphous Al₂O₃.", "mean_lines": [{"line": "Al 2p", "layer": "amorphous Al₂O₃", "inner_atoms": 26, "of_which_a_hole_counts_in_the_mean": 3, "shift_eV": "the zero", "Al 2p binding energy from the valence edge of bixbyite In₂O₃, eV": {"HSE06": 71.86, "r²SCAN": 72.52, "PBEsol": 72.75}, "standard_deviation_of_their_initial_state_shifts_in_PBEsol_eV": 0.36, "slope_of_the_layer's_initial_state_shifts_along_z_in_PBEsol_eV_per_nm": -0.27, "part of the line that is screening by the other layers, in the continuum model, eV": -0.06}], "atoms_with_a_hole": [{"atom": "Al158", "place": "4.3 Å into the amorphous Al₂O₃ from interface 1", "bonds_angstrom": {"O196": 1.76, "O181": 1.801, "O178": 1.812, "O183": 1.849}, "iao_charge": 1.36, "Al 2p shift, eV": {"HSE06": 0.39, "r²SCAN": 0.38, "PBEsol": 0.38}, "parts_of_PBEsol's_shift_eV": {"initial_state": 0.35, "final_state": 0.03}}, {"atom": "Al133", "place": "4.4 Å into the amorphous Al₂O₃ from interface 1", "bonds_angstrom": {"O180": 1.831, "O221": 1.895, "O210": 1.915, "O217": 1.986, "O165": 2.046, "O196": 2.163}, "iao_charge": 1.32, "Al 2p shift, eV": {"HSE06": 0.35, "r²SCAN": 0.36, "PBEsol": 0.29}, "parts_of_PBEsol's_shift_eV": {"initial_state": 0.39, "final_state": -0.1}}, {"atom": "Al125", "place": "5.6 Å into the amorphous Al₂O₃ from interface 1", "bonds_angstrom": {"O201": 1.822, "O184": 1.857, "O200": 1.864, "O223": 1.884, "O215": 1.941}, "iao_charge": 1.33, "Al 2p shift, eV": {"HSE06": 0.14, "r²SCAN": 0.13, "PBEsol": 0.13}, "parts_of_PBEsol's_shift_eV": {"initial_state": 0.09, "final_state": 0.04}}, {"atom": "Al146", "place": "5.8 Å into the amorphous Al₂O₃ from interface 1", "bonds_angstrom": {"O222": 1.836, "O208": 1.88, "O110": 1.935, "O197": 1.942, "O166": 1.96}, "iao_charge": 1.33, "Al 2p shift, eV": {"HSE06": 1.08, "r²SCAN": 1.06, "PBEsol": 0.99}, "parts_of_PBEsol's_shift_eV": {"initial_state": 1.0, "final_state": -0.01}}, {"atom": "Al141", "place": "5.7 Å into the amorphous Al₂O₃ from interface 2", "bonds_angstrom": {"O182": 1.781, "O208": 1.837, "O170": 1.848, "O215": 1.88, "O198": 1.934, "O110": 2.264}, "iao_charge": 1.26, "Al 2p shift, eV": {"HSE06": -0.55, "r²SCAN": -0.52, "PBEsol": -0.53}, "parts_of_PBEsol's_shift_eV": {"initial_state": -0.47, "final_state": -0.06}}, {"atom": "Al142", "place": "1.0 Å into the amorphous Al₂O₃ from interface 2", "bonds_angstrom": {"O112": 1.731, "O175": 1.779, "O177": 1.827, "O195": 1.832}, "iao_charge": 1.31, "Al 2p shift, eV": {"HSE06": -0.23, "r²SCAN": -0.25, "PBEsol": -0.24}, "parts_of_PBEsol's_shift_eV": {"initial_state": -0.11, "final_state": -0.13}}], "agreement_of_the_functionals_on_those_shifts": {"margin": 0.1, "all methods": {"on_each_atom's_sign": {"agree": 6, "disagree": 0}, "on_each_pair's_order": {"agree": 14, "disagree": 0, "too_close_to_tell": 1}}, "r²SCAN against HSE06": {"on_each_atom's_sign": {"agree": 6, "disagree": 0}, "on_each_pair's_order": {"agree": 14, "disagree": 0, "too_close_to_tell": 1}, "mean_difference": -0.00333, "mean_absolute_difference_as_percent_of_the_mean_size": 3.6, "mean_absolute_difference_in_changes_between_atoms_as_percent_of_their_mean_size": 3.3}, "PBEsol against HSE06": {"on_each_atom's_sign": {"agree": 6, "disagree": 0}, "on_each_pair's_order": {"agree": 14, "disagree": 0, "too_close_to_tell": 1}, "mean_difference": -0.0267, "mean_absolute_difference_as_percent_of_the_mean_size": 7.3, "mean_absolute_difference_in_changes_between_atoms_as_percent_of_their_mean_size": 6.8}}, "PBEsol's initial-state shifts of all the Al atoms, with no hole": [{"layer": "amorphous Al₂O₃", "bonded_to": "four O", "atoms": 22, "mean_eV": -0.14, "range_eV": [-1.0, 0.39]}, {"layer": "amorphous Al₂O₃", "bonded_to": "five O", "atoms": 16, "mean_eV": 0.04, "range_eV": [-0.36, 1.0]}, {"layer": "amorphous Al₂O₃", "bonded_to": "six O", "atoms": 6, "mean_eV": -0.26, "range_eV": [-0.64, 0.39]}], "median minutes for one hole on 32 CPUs, with each functional starting from the last one's orbitals": {"PBEsol": 3.3, "r²SCAN": 4.9, "HSE06": 23.1}, "run_times": ["single points of the ground state in VASP, in PBEsol, then r²SCAN, then HSE06 (230 atoms): 2,770 s on 32 vCPUs (AMD EPYC).", "single points with a core hole in VASP, in PBEsol, then r²SCAN, then HSE06, 6 runs (230 atoms): 1,380 to 2,533 s each on 32 vCPUs (AMD EPYC, Intel Xeon)."]}